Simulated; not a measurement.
{"series": "on bare W(110): AlMe₃ monomer loses one Me after another, the first as it arrives from the gas", "what_changes": "the number of ligands already lost", "about": "These values are gathered from the members' own records, and the series may have further members that aren't given here. A pair of members is compared in the methods that have both. The methods disagree on it if two put it in opposite orders, each by more than any stated margin, and it's otherwise too close to tell if one is within that margin. Signs are counted likewise. A percentage is null where the mean size is within the margin. Agreement between methods doesn't show that they're right.", "quantities": [{"quantity": "the barrier from the lowest earlier minimum on the surface to the saddle, in eV", "methods_and_checks": [{"for": ["0"], "about": "Plane-wave PAW DFT on slabs in the DFT code, with no zero-point terms. A learned potential proposed the structures, r²SCAN+rVV10 converged them, and any other method is a single point on those. This sort of step missed our check against measurements. Against 10 barriers from the gas to the dissociation of H₂, CH₄ and NH₃ on elemental metals, derived from experiments, r²SCAN+rVV10 was off by 0.34 eV on average (55% of their mean size), and too low in 9. Of 24 differences over 0.3 eV between those cases, r²SCAN+rVV10 had the right sign in 24, and was off by 0.26 eV (35%) on average. Most of the references are for a rigid face, where ours relaxes. That of H₂ on Ru is on the way in from the gas, where ours is a later saddle. No precursor was checked. RPBE has no dispersion term, so can put a state that dispersion binds, as it does a large adsorbed molecule, far too high. The methods' agreement is therefore also counted without it."}, {"for": ["1", "2"], "about": "Plane-wave PAW DFT on slabs in the DFT code, with no zero-point terms. A learned potential proposed the structures, r²SCAN+rVV10 converged them, and any other method is a single point on those. This sort of step hasn't been checked against measurements. Where 17 of our saddles' energies from the gas were set against experiments, mostly for small molecules on silicon and metals, r²SCAN+rVV10 was off by 0.38 eV on average (70% of their mean size), and too low in 16. On the same structures the error was 0.30 eV (55%) in rev-vdW-DF2, 0.28 eV (51%) in RPBE. RPBE has no dispersion term, so can put a state that dispersion binds, as it does a large adsorbed molecule, far too high. The methods' agreement is therefore also counted without it."}], "members": [{"member": "0", "note": "A path with no barrier was found."}, {"member": "1", "note": "Its own record lists a doubt. It counts from a metastable form of the surface, which other members may not.", "r²SCAN+rVV10": 0.0, "rev-vdW-DF2": 0.01, "RPBE": 0.02}, {"member": "2", "r²SCAN+rVV10": 0.72, "rev-vdW-DF2": 0.72, "RPBE": 1.07}], "agreement": {"margin": 0.03, "all methods but RPBE": {"on_each_member's_sign": {"agree": 1, "disagree": 0, "too_close_to_tell": 1}, "on_each_pair's_order": {"agree": 1, "disagree": 0}}, "all methods": {"on_each_member's_sign": {"agree": 1, "disagree": 0, "too_close_to_tell": 1}, "on_each_pair's_order": {"agree": 1, "disagree": 0}}, "rev-vdW-DF2 against r²SCAN+rVV10": {"on_each_member's_sign": {"agree": 1, "disagree": 0, "too_close_to_tell": 1}, "on_each_pair's_order": {"agree": 1, "disagree": 0}, "mean_difference": 0.005, "mean_absolute_difference_as_percent_of_the_mean_size": 1.4, "mean_absolute_difference_in_changes_between_members_as_percent_of_their_mean_size": 1.4}, "RPBE against r²SCAN+rVV10": {"on_each_member's_sign": {"agree": 1, "disagree": 0, "too_close_to_tell": 1}, "on_each_pair's_order": {"agree": 1, "disagree": 0}, "mean_difference": 0.185, "mean_absolute_difference_as_percent_of_the_mean_size": 51.4, "mean_absolute_difference_in_changes_between_members_as_percent_of_their_mean_size": 45.8}}}, {"quantity": "the largest rise on the whole way from the reactants to the products, any desorption included, in eV", "methods_and_checks": [{"for": ["0"], "about": "Plane-wave PAW DFT on slabs in the DFT code, with no zero-point terms. A learned potential proposed the structures, r²SCAN+rVV10 converged them, and any other method is a single point on those. This sort of step missed our check against measurements. Against 10 barriers from the gas to the dissociation of H₂, CH₄ and NH₃ on elemental metals, derived from experiments, r²SCAN+rVV10 was off by 0.34 eV on average (55% of their mean size), and too low in 9. Of 24 differences over 0.3 eV between those cases, r²SCAN+rVV10 had the right sign in 24, and was off by 0.26 eV (35%) on average. Most of the references are for a rigid face, where ours relaxes. That of H₂ on Ru is on the way in from the gas, where ours is a later saddle. No precursor was checked. RPBE has no dispersion term, so can put a state that dispersion binds, as it does a large adsorbed molecule, far too high. The methods' agreement is therefore also counted without it."}, {"for": ["1", "2"], "about": "Plane-wave PAW DFT on slabs in the DFT code, with no zero-point terms. A learned potential proposed the structures, r²SCAN+rVV10 converged them, and any other method is a single point on those. This sort of step hasn't been checked against measurements. Where 17 of our saddles' energies from the gas were set against experiments, mostly for small molecules on silicon and metals, r²SCAN+rVV10 was off by 0.38 eV on average (70% of their mean size), and too low in 16. On the same structures the error was 0.30 eV (55%) in rev-vdW-DF2, 0.28 eV (51%) in RPBE. RPBE has no dispersion term, so can put a state that dispersion binds, as it does a large adsorbed molecule, far too high. The methods' agreement is therefore also counted without it."}], "members": [{"member": "0", "note": "A path with no barrier was found. The rise from the adsorbed complex is unknown."}, {"member": "1", "note": "Its own record lists a doubt. It counts from a metastable form of the surface, which other members may not.", "r²SCAN+rVV10": 0.0, "rev-vdW-DF2": 0.01, "RPBE": 0.02}, {"member": "2", "r²SCAN+rVV10": 0.72, "rev-vdW-DF2": 0.72, "RPBE": 1.07}], "agreement": {"margin": 0.03, "all methods but RPBE": {"on_each_member's_sign": {"agree": 1, "disagree": 0, "too_close_to_tell": 1}, "on_each_pair's_order": {"agree": 1, "disagree": 0}}, "all methods": {"on_each_member's_sign": {"agree": 1, "disagree": 0, "too_close_to_tell": 1}, "on_each_pair's_order": {"agree": 1, "disagree": 0}}, "rev-vdW-DF2 against r²SCAN+rVV10": {"on_each_member's_sign": {"agree": 1, "disagree": 0, "too_close_to_tell": 1}, "on_each_pair's_order": {"agree": 1, "disagree": 0}, "mean_difference": 0.005, "mean_absolute_difference_as_percent_of_the_mean_size": 1.4, "mean_absolute_difference_in_changes_between_members_as_percent_of_their_mean_size": 1.4}, "RPBE against r²SCAN+rVV10": {"on_each_member's_sign": {"agree": 1, "disagree": 0, "too_close_to_tell": 1}, "on_each_pair's_order": {"agree": 1, "disagree": 0}, "mean_difference": 0.185, "mean_absolute_difference_as_percent_of_the_mean_size": 51.4, "mean_absolute_difference_in_changes_between_members_as_percent_of_their_mean_size": 45.8}}}, {"quantity": "the reaction energy, in eV", "methods_and_checks": [{"for": ["0"], "about": "Plane-wave PAW DFT on slabs in the DFT code, with no zero-point terms. A learned potential proposed the structures, r²SCAN+rVV10 converged them, and any other method is a single point on those. This sort of step missed our check against measurements. Against 10 barriers from the gas to the dissociation of H₂, CH₄ and NH₃ on elemental metals, derived from experiments, r²SCAN+rVV10 was off by 0.34 eV on average (55% of their mean size), and too low in 9. Of 24 differences over 0.3 eV between those cases, r²SCAN+rVV10 had the right sign in 24, and was off by 0.26 eV (35%) on average. Most of the references are for a rigid face, where ours relaxes. That of H₂ on Ru is on the way in from the gas, where ours is a later saddle. No precursor was checked. RPBE has no dispersion term, so can put a state that dispersion binds, as it does a large adsorbed molecule, far too high. The methods' agreement is therefore also counted without it."}, {"for": ["1", "2"], "about": "Plane-wave PAW DFT on slabs in the DFT code, with no zero-point terms. A learned potential proposed the structures, r²SCAN+rVV10 converged them, and any other method is a single point on those. This sort of step hasn't been checked against measurements. Where 17 of our saddles' energies from the gas were set against experiments, mostly for small molecules on silicon and metals, r²SCAN+rVV10 was off by 0.38 eV on average (70% of their mean size), and too low in 16. On the same structures the error was 0.30 eV (55%) in rev-vdW-DF2, 0.28 eV (51%) in RPBE. RPBE has no dispersion term, so can put a state that dispersion binds, as it does a large adsorbed molecule, far too high. The methods' agreement is therefore also counted without it."}], "members": [{"member": "0", "r²SCAN+rVV10": -2.92, "rev-vdW-DF2": -2.48, "RPBE": -1.24}, {"member": "1", "note": "Its own record lists a doubt. It counts from a metastable form of the surface, which other members may not.", "r²SCAN+rVV10": -0.87, "rev-vdW-DF2": -0.77, "RPBE": -0.71}, {"member": "2", "r²SCAN+rVV10": 0.02, "rev-vdW-DF2": 0.07, "RPBE": 0.55}], "agreement": {"margin": 0.03, "all methods but RPBE": {"on_each_member's_sign": {"agree": 2, "disagree": 0, "too_close_to_tell": 1}, "on_each_pair's_order": {"agree": 3, "disagree": 0}}, "all methods": {"on_each_member's_sign": {"agree": 2, "disagree": 0, "too_close_to_tell": 1}, "on_each_pair's_order": {"agree": 3, "disagree": 0}}, "rev-vdW-DF2 against r²SCAN+rVV10": {"on_each_member's_sign": {"agree": 2, "disagree": 0, "too_close_to_tell": 1}, "on_each_pair's_order": {"agree": 3, "disagree": 0}, "mean_difference": 0.197, "mean_absolute_difference_as_percent_of_the_mean_size": 15.5, "mean_absolute_difference_in_changes_between_members_as_percent_of_their_mean_size": 13.3}, "RPBE against r²SCAN+rVV10": {"on_each_member's_sign": {"agree": 2, "disagree": 0, "too_close_to_tell": 1}, "on_each_pair's_order": {"agree": 3, "disagree": 0}, "mean_difference": 0.79, "mean_absolute_difference_as_percent_of_the_mean_size": 62.2, "mean_absolute_difference_in_changes_between_members_as_percent_of_their_mean_size": 51.7}}}]}